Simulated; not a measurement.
{"formula": "PrAsSe", "space_group": "P4/nmm", "property": "Seebeck coefficient against doping and temperature", "of": {"carriers": "holes"}, "method": {"name": "Boltzmann equation at a constant relaxation time, on r²SCAN's bands with spin–orbit coupling", "program": "VASP 6.6.1 and BoltzTraP2 26.3.1", "known_error": "In our tests on six undoped semimetals at 300 K, it had the wrong sign in four, and missed the measured coefficients by 9 to 177 μV/K. In later tests with our DFT code on ScAs and WSi₂, whose bands overlap by over 1 eV, it had the right signs, and missed their small coefficients by up to 7 μV/K. Our only test on a doped crystal whose bands overlap by over 0.1 eV in r²SCAN was Cu₃SbSe₄, which is really a semiconductor, and there it missed measured coefficients by up to 340 μV/K."}, "notes": ["The bands are VASP's, with its own PAW files, since our DFT code can't give spin–orbit coupling with the PAW files that we made to hold 4f in the core. So their gap without the coupling can differ from the ground state's.", "BoltzTraP2 interpolated the bands from 670 k-points that symmetry leaves distinct, and misses further points near the edges by about 16 meV.", "Each mass is that of one parabolic band with as many holes and the same conductivity or Seebeck coefficient. Those are of the holes alone, and count the undoped crystal's own among them.", "While one sign of carrier conducts, the coefficient depends on how the relaxation time changes with energy, and not on its length. The second set of values has scattering in proportion to the density of states, which in doped crystals missed measurements by more, nearly always falling short, and sometimes had the wrong sign. Among undoped semimetals it had the measured sign in CoSi, NbP, NbAs, TaAs and ScAs, but on r²SCAN's bands not in Fe₂VAl.", "Doping only moves the Fermi level in the static crystal's bands, which is crude at 10²¹ per cm³. Phonon drag and polarons are left out, and whether the crystal can be so doped or so heated isn't calculated.", "The remaining notes are on the crystal's structure and ground state.", "A real form can lie above another if it is made at high pressure or temperature. DFT can also misrank two forms, as r²SCAN puts rutile above anatase, and hcp Co above bcc.", "Pr is calculated as trivalent, with its 4f electrons held in the core, so their moment and levels are left out. Its PAW file is pslibrary's, regenerated with an added f projector that was set by agreement with VASP."], "caution": "Some of these results are doubtful; see the notes after them.", "values": {"seebeck_coefficient_microvolt_per_K": null}, "structure": {"origin_choice": 2, "cell": {"a": 4.028, "c": 9.133}, "sites": [["Pr", "2c", 0.25, 0.25, 0.2781], ["As", "2a", 0.75, 0.25, 0], ["Se", "2c", 0.25, 0.25, 0.6247]], "relaxed_in": "r²SCAN", "starting_structure": "a calculated one from the Materials Project"}, "ground_state": {"method": "r²SCAN", "program": "our DFT code", "energy_above_hull_meV_per_atom": 37, "magnetic_order_without_4f_moments": "none"}, "notes_on_the_results": {"notes": ["The interpolation misses further points near the edges by about 16 meV, which is more than our check allows. So the figures are only a guide, and aren't counted as this crystal's values.", "The undoped crystal's own electrons and holes change the coefficient by 10 μV/K or more up to 10²¹ per cm³ at 300 K, up to 10²¹ at 600 K and up to 10²¹ at 900 K, and the second set's often at heavier doping and lower temperature too. Those values, of which some even have their sign reversed, hang on the overlap, and on giving electrons and holes the same relaxation time. r²SCAN can close a real gap.", "The bands have an overlap of 0.30 eV, against an overlap of 0.25 eV without spin–orbit coupling. A narrow gap or an overlap can change much with the method, and these results with it. The 4f electrons of Pr are held in the core. That leaves out their moments, which would scatter the carriers, and their levels, which may lie in the gap and trap them.", "Within 0.3 eV of their top, the valence bands have maxima at a point near k = (0.21, 0.2, 0.48) (4 valleys), at a point near k = (0.21, 0.2, 0.04) (4 valleys, 0.01 eV lower), at a point near k = (0.34, 0.09, 0.5) (8 valleys, 0.05 eV lower), at a point near k = (0.09, 0.09, 0) (one valley, 0.11 eV lower) and further off at other points. Here k is in the reciprocal axes of the conventional cell. Valleys with a barrier of under 15 meV between them count as one.", "If the real crystal has a gap, even HSE06 may leave it too narrow or closed, since the structure was relaxed without one, which can move the bonds that set it.", "The undoped values hang on the overlap, and the coefficient above all on the assumption that electrons and holes have the same relaxation time. At 300 K the two sets disagree even in its sign, so the bands alone don't settle it.", "The values without an axis are for grains of all orientations side by side. It can conduct under 5% as well along c as it does at best, so the coefficient there is of little use, and a few carriers of the other sign can set it.", "The highest power factor is sought among the dopings of 10¹⁷ to 10²¹ per cm³ that give the coefficient the carriers' own sign, and leave the Fermi level within 0.5 eV of the overlap. At 600 and 900 K it is still rising at one of those limits. At 300, 600 and 900 K its coefficient is under 100 μV/K in size, so the carriers' own conduction of heat would leave a poor thermoelectric.", "The remaining notes are on the crystal's structure and ground state.", "The crystal lies 37 meV per atom above another structure of this formula, one built by analogy with a form of CeAsSe, in space group Pnma."]}, "run_times": {"this_property": ["VASP, r²SCAN single point, 2 runs (6 atoms): 38 s (32 k-points, light settings) and 82 s (128 k-points) on 4 vCPUs (AMD EPYC).", "VASP, r²SCAN single point with band energies (6 atoms, 128 k-points, bands at 411 k-points): 12 min on 4 vCPUs (AMD EPYC).", "VASP, r²SCAN+SOC single point with band energies, 4 runs (6 atoms, 128 k-points): from 5.5 min (bands at 40 k-points) to 19 min (bands at 265 k-points) on 16 vCPUs (AMD EPYC), summing to 53 min.", "BoltzTraP2, band interpolation and Boltzmann transport (6 atoms, 6 bands, 670 irreducible k-points): 29 s on 4 vCPUs (AMD EPYC).", "BoltzTraP2, band interpolation and search for valleys (6 atoms, 6 bands, 670 irreducible k-points): 27 s on 4 vCPUs (AMD EPYC).", "Together these used 15 vCPU-hours."]}}